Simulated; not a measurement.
{"formula": "LiTiMoO4", "space_group": "Cmcm", "property": "a calculation that gave no result", "of": {"calculation": "magnetocrystalline anisotropy", "settings": {"functional": "r2SCAN", "self-consistent": false}}, "method": {"name": "magnetocrystalline anisotropy, for the crystal as relaxed in r²SCAN+U (U = 1.4 eV on Ti and 2.7 eV on Mo)", "program": "our DFT code"}, "notes": ["The remaining notes are on the crystal's structure and ground state.", "In r²SCAN+U, our DFT code puts Mo₂O₃, of which our lists have no measured sample, 0.2 eV per Mo below a mixture of Mo and MoO₂, with the metal at its fitted energy. VASP, whose U acts on other orbitals, puts it 0.1 eV above. So the energy of a reaction in which trivalent Mo changes its valence is unsure by a few tenths of an eV per Mo, which can bear on the energy above the hull.", "The gap in r²SCAN+U may be too narrow, but a U on Mo or W can also open a gap in a crystal that is really a metal.", "r²SCAN+U can choose the wrong magnetic order, or give one to a crystal that really has none."], "caution": "The crystal's structure or ground state is in some doubt; see the notes after the results.", "structure": {"cell": {"a": 5.828, "b": 8.914, "c": 6.231}, "sites": [["Li", "4c", 0, 0.3401, 0.25], ["Ti", "4c", 0, 0.6508, 0.25], ["Mo", "4a", 0, 0, 0], ["O", "8f", 0, 0.2358, 0.5155], ["O", "8g", 0.2444, 0.512, 0.25]], "relaxed_in": "r²SCAN+U (U = 1.4 eV on Ti and 2.7 eV on Mo)", "starting_structure": "a calculated one from the Alexandria database"}, "ground_state": {"method": "r²SCAN+U", "program": "our DFT code", "energy_above_hull_meV_per_atom": 46, "magnetic_order": "antiferromagnetic"}, "notes_on_the_results": {"notes": ["The anisotropy is not settled, since the spins' response to spin–orbit coupling could not be solved in second variation. Self-consistent runs, which don't need that response, weren't made.", "The remaining notes are on the crystal's structure and ground state.", "A U works against bonds between atoms of Mo or W, and favours moments in their place. In this crystal, atoms of Mo or W have moments, and their polyhedra share edges or faces. Not all such neighbours really bond. But if these do, their moments, their couplings and the gap may be false, and a form with shorter bonds may be more stable. An oxide may also seem much more stable than it is: of 36 with such moments, the U lowered the energy above the hull in 28, and by over 100 meV per atom in 11."]}, "run_times": {"this_calculation": ["Our DFT code, r²SCAN single point with force-theorem magnetic anisotropy, stopped by an error (28 atoms, 36 k-points, spin-polarised): 41 s on 16 vCPUs (Intel Xeon).", "Our DFT code, r²SCAN single point (28 atoms, 36 k-points, spin-polarised): 60 s on 4 vCPUs (Intel Xeon).", "pymatgen, Ewald sums of magnetic dipoles: 2 s on 4 vCPUs (AMD EPYC).", "Together these used 15 vCPU-minutes."]}}